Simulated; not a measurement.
{"formula": "LaZr2F11", "space_group": "Ibam", "property": "Seebeck coefficient against doping and temperature", "of": {"carriers": "electrons"}, "method": {"name": "Boltzmann equation at a constant relaxation time, on r²SCAN's bands with spin–orbit coupling", "program": "The DFT code and BoltzTraP2 26.3.1", "known_error": "In our only tests with gaps over 1 eV in r²SCAN, on three oxides and TiCoSb, whose gaps reach 2.2 eV, it fell short of all 14 measured coefficients, typically by a third."}, "notes": ["BoltzTraP2 interpolated the bands from 87 k-points that symmetry leaves distinct, and misses further points near the edges by about 1 meV.", "Each mass is that of one parabolic band with as many electrons and the same conductivity or Seebeck coefficient.", "While one sign of carrier conducts, the coefficient depends on how the relaxation time changes with energy, and not on its length. The second set of values has scattering in proportion to the density of states, which in doped crystals missed measurements by more, nearly always falling short, and sometimes had the wrong sign.", "The highest power factor is sought among the dopings of 10¹⁷ to 10²¹ per cm³ that give the coefficient the carriers' own sign, and leave the Fermi level within 0.5 eV of the gap.", "Doping only moves the Fermi level in the static crystal's bands, which is crude at 10²¹ per cm³. Phonon drag and polarons are left out, and whether the crystal can be so doped or so heated isn't calculated.", "The remaining notes are on the crystal's structure and ground state.", "The gap of a halide in r²SCAN is typically 25 to 35% too narrow, by our tests."], "caution": "Some of these results are doubtful; see the notes after them.", "structure": {"cell": {"a": 7.811, "b": 10.144, "c": 11.139}, "sites": [["La", "4a", 0, 0, 0.25], ["Zr", "8j", 0.1317, 0.3195, 0], ["F", "4d", 0.5, 0, 0], ["F", "8j", 0.1306, 0.7197, 0], ["F", "16k", 0.1027, 0.1869, 0.1353], ["F", "16k", 0.2371, 0.0772, 0.3725]], "relaxed_in": "r²SCAN", "starting_structure": "a calculated one from the Materials Project"}, "values": {"net_doping_per_cm3": [1e+18, 1e+19, 1e+20, 1e+21], "seebeck_coefficient_microvolt_per_K": {"300 K": [-691, -493, -295, -107], "600 K": [-747, -548, -350, -151], "900 K": [-776, -577, -379, -179]}, "seebeck_coefficient_with_scattering_by_density_of_states_microvolt_per_K": {"300 K": [-670, -472, -276, -86], "600 K": [-721, -523, -324, -122], "900 K": [-749, -551, -352, -150]}, "seebeck_coefficient_by_axis_microvolt_per_K": {"a": {"300 K": [-690, -491, -293, -105], "600 K": [-743, -545, -346, -146], "900 K": [-768, -570, -371, -169]}, "b": {"300 K": [-691, -492, -295, -104], "600 K": [-744, -545, -347, -147], "900 K": [-776, -578, -379, -181]}, "c": {"300 K": [-798, -601, -416, -270], "600 K": [-880, -682, -482, -266], "900 K": [-868, -670, -470, -262]}}, "conductivity_over_relaxation_time_1e18_per_ohm_m_s": {"300 K": [0.0085, 0.085, 0.84, 8.1], "600 K": [0.0072, 0.072, 0.72, 6.5], "900 K": [0.0054, 0.054, 0.54, 4.8]}, "conductivity_over_relaxation_time_by_axis_1e18_per_ohm_m_s": {"a": {"300 K": [0.013, 0.13, 1.3, 13], "600 K": [0.011, 0.11, 1.1, 10], "900 K": [0.0083, 0.083, 0.82, 7.2]}, "b": {"300 K": [0.012, 0.12, 1.2, 11], "600 K": [0.0099, 0.099, 0.98, 8.8], "900 K": [0.0074, 0.074, 0.73, 6.5]}, "c": {"300 K": [0.0002, 0.002, 0.02, 0.34], "600 K": [0.00053, 0.0053, 0.054, 0.7], "900 K": [0.00068, 0.0068, 0.068, 0.74]}}, "fermi_level_above_the_conduction_band_bottom_eV": {"300 K": [-0.15, -0.09, -0.03, 0.06], "600 K": [-0.35, -0.23, -0.11, 0.03], "900 K": [-0.57, -0.39, -0.21, -0.02]}, "conductivity_mass_in_electron_masses": {"300 K": [3.3, 3.3, 3.3, 3.5], "600 K": [3.9, 3.9, 3.9, 4.3], "900 K": [5.2, 5.2, 5.2, 5.8]}, "seebeck_mass_in_electron_masses": {"300 K": [4.6, 4.6, 4.5, 3.9], "600 K": [3.6, 3.6, 3.5, 3.1], "900 K": [3.0, 3.0, 2.9, 2.7]}, "highest_power_factor_over_relaxation_time_1e10_W_per_m_K2_s": {"300 K": 11, "600 K": 16, "900 K": 16}, "doping_at_that_power_factor_per_cm3": {"300 K": 5e+20, "600 K": 7e+20, "900 K": 8e+20}, "seebeck_coefficient_at_that_power_factor_microvolt_per_K": {"300 K": -164, "600 K": -187, "900 K": -196}, "gap_of_these_bands_eV": 6.71}, "ground_state": {"method": "r²SCAN", "program": "dft", "energy_above_hull_meV_per_atom": 11, "magnetic_order": "none"}, "notes_on_the_results": {"notes": ["The bands have a gap of 6.71 eV, against a gap of 6.72 eV without spin–orbit coupling. r²SCAN puts empty f bands too low and filled ones too high, so these results would be unreliable if the narrow f bands of La lay near a band edge, which this calculation doesn't tell.", "Within 0.3 eV of their bottom, the conduction bands have minima at Γ (one valley), at Γ (one valley, 0.09 eV higher) and at a point near k = (0, 0.43, 0) (2 valleys, 0.24 eV higher). Here k is in the reciprocal axes of the conventional cell. Valleys with a barrier of under 15 meV between them count as one.", "The values without an axis are for grains of all orientations side by side. It can conduct under 5% as well along c as it does at best, so the coefficient there is of little use."]}, "run_times": {"this_property": ["r²SCAN+SOC single point with band energies, 2 runs (28 atoms, 3×3×3 k-mesh): 30 s (bands at 24 k-points) and 75 s (bands at 99 k-points) on 16 vCPUs (AMD EPYC).", "BoltzTraP2, band interpolation and Boltzmann transport (28 atoms, 52 bands, 87 irreducible k-points): 8 s on 4 vCPUs (AMD EPYC).", "BoltzTraP2, band interpolation and search for valleys (28 atoms, 52 bands, 87 irreducible k-points): 2 s on 4 vCPUs (AMD EPYC).", "Together these used 29 vCPU-minutes."]}}